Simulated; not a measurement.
{"formula": "BaCu4F12", "space_group": "Im-3m", "property": "altermagnetism and spin splitting", "method": {"name": "r²SCAN", "program": "The DFT code and BoltzTraP2 26.3.1", "known_error": "Its classing of a given order agreed with a second analysis for all 137 antiferromagnets in our tests, and r²SCAN overstated the largest splitting by 40% in the one metal that we set against photoemission (Yang et al., arXiv:2405.12575)."}, "notes": ["These values belong to the calculated collinear order, which may well not be the real one, and another order would have others.", "The remaining notes are on the crystal's structure and ground state.", "Without a U, r²SCAN can turn an insulating oxide or halide with moments into a metal.", "r²SCAN can give a metal moments that are too large, or that the real one lacks, and can choose the wrong order."], "caution": "The crystal's structure or ground state is in some doubt; see the notes after the results.", "values": {"is_altermagnet": true, "largest_spin_moment_within_a_sphere_μB": 0.93, "wave_type": "d", "mean_splitting_in_the_top_1_eV_of_filled_states_eV": 0.009, "mean_splitting_in_the_bottom_1_eV_of_empty_states_eV": 0.015, "largest_splitting_in_those_filled_states_eV": 0.06, "largest_spin_polarisation_of_a_current_percent": 7, "is_clearly_below_other_sorts_of_order": null, "best_other_order_less_best_altermagnet_meV_per_magnetic_atom": 21}, "structure": {"cell": {"a": 7.769}, "sites": [["Ba", "2a", 0, 0, 0], ["Cu", "8c", 0.25, 0.25, 0.25], ["F", "24h", 0, 0.2459, 0.2459]], "relaxed_in": "r²SCAN", "starting_structure": "a calculated one from the Alexandria database"}, "ground_state": {"method": "r²SCAN", "program": "dft", "energy_above_hull_meV_per_atom": 50, "magnetic_order": "antiferromagnetic", "kind_of_order_is_decided_in_this_method": false}, "notes_on_the_results": {"notes": ["In the calculated order, spins are opposed in 2/3 of the Cu–Cu pairs at 3.88 Å and in 2/3 at 5.49 Å. The real crystal's pattern can be another.", "It is an altermagnet, of d-wave type. No translation or inversion takes one spin's atoms to the other's, but a fourfold rotation does. So the two spins' bands are split, with a sign that changes across two surfaces through Γ. Of the orders that were searched, the best that isn't an altermagnet lies 21 meV per Cu higher. That compares the best order of each sort on the structure and k-points of the search's rougher runs, and so leaves out what each gains by relaxing. An order that alternates from cell to cell is no altermagnet. For each of the 3 distinct ways to double the cell, the one that is most like this order was also run, with no atom moved from this order's own relaxed structure. The lowest of those, which alternates across the (110) planes, lies 50 meV per Cu higher. The energy that is given for the best other order counts the lowest of the doubled cells too.", "The splittings leave out spin–orbit coupling, and are between each band and the same band of the other spin at its k-point. A mean splitting is over a mesh of 1,009 k-points that is skewed to keep off the planes where symmetry allows no splitting. The largest splitting found in the top 1 eV of the filled states is 0.060 eV, between −0.99 and −0.93 eV from the Fermi level, at a point near k = (0.5, 0.5, 0.17). Bands are paired in order of energy, which understates a splitting where they cross. By BoltzTraP2, at 300 K and with one relaxation time for both spins, a current is polarised by up to 7%, one way along [0 1 1] and the other way along [0 1 −1]. Here k is in the reciprocal axes of the conventional cell.", "The remaining notes are on the crystal's structure and ground state.", "The magnetic order is in doubt, since the runs that ranked the orders may have filled the orbitals differently.", "In its magnetic order, a distortion strains the crystal by up to 2.3%, which is averaged out in the structure that is given."]}, "run_times": {"this_property": ["r²SCAN single point with band energies (17 atoms, 864 k-points, bands at 504 k-points, spin-polarised): 2.0 min on 16 vCPUs (AMD EPYC).", "BoltzTraP2, band interpolation and Boltzmann transport for one spin (17 atoms, 4 bands, 160 irreducible k-points): 2 s on 16 vCPUs (AMD EPYC).", "r²SCAN single point, 4 runs (spin-polarised): from 14 s (17 atoms, 6×6×6 k-mesh) to 63 s (34 atoms, 108 k-points) on 16 vCPUs, summing to 2.4 min.", "Together these used 71 vCPU-minutes."]}}